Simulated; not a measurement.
{"series": "Pd adatoms on W(110), with a pseudomorphic cap beneath them", "what_changes": "the cap", "about": "These values are gathered from the members' own records, and the series may have further members that aren't given here. A pair of members is compared in the methods that have both. The methods disagree on it if two put it in opposite orders, each by more than any stated margin, and it's otherwise too close to tell if one is within that margin. Signs are counted likewise. A percentage is null where the mean size is within the margin. Agreement between methods doesn't show that they're right.", "quantities": [{"quantity": "barrier for hopping, in the easiest direction, in eV", "methods_and_checks": [{"for": ["none"], "about": "Plane-wave PAW in the DFT code. Sites and paths were searched on a learned potential that was corrected to each member's first method, and were converged in every semilocal one, while any hybrid's values are single points. A barrier for hopping is the highest saddle on the lowest route that was found from the adatom's lowest site to a copy of it, less that site's energy. On flat faces, mostly of metals, r²SCAN+rVV10's barriers have a median error of 26% against 87 measurements, which misses our mark of 20%."}, {"for": ["1 Pd layer", "2 Pd layers"], "about": "Plane-wave PAW in the DFT code. Sites and paths were searched on a learned potential that was corrected to each member's first method, and were converged in every semilocal one, while any hybrid's values are single points. A barrier for hopping is the highest saddle on the lowest route that was found from the adatom's lowest site to a copy of it, less that site's energy. On flat faces, mostly of metals, r²SCAN+rVV10's barriers have a median error of 26% against 87 measurements, which misses our mark of 20%. No strained, capped, alloyed or partly covered metal was among them."}], "members": [{"member": "none", "r²SCAN+rVV10": 0.514, "PBEsol": 0.511, "RPBE": 0.443}, {"member": "1 Pd layer", "r²SCAN+rVV10": 0.325, "PBEsol": 0.345, "RPBE": 0.251}, {"member": "2 Pd layers", "note": "Its own record lists a doubt.", "r²SCAN+rVV10": 0.47, "PBEsol": 0.526, "RPBE": 0.394}], "agreement": {"margin": 0.02, "all methods": {"on_each_member's_sign": {"agree": 3, "disagree": 0}, "on_each_pair's_order": {"agree": 2, "disagree": 0, "too_close_to_tell": 1}}, "PBEsol against r²SCAN+rVV10": {"on_each_member's_sign": {"agree": 3, "disagree": 0}, "on_each_pair's_order": {"agree": 2, "disagree": 0, "too_close_to_tell": 1}, "mean_difference": 0.0243, "mean_absolute_difference_as_percent_of_the_mean_size": 6.0, "mean_absolute_difference_in_changes_between_members_as_percent_of_their_mean_size": 31.2}, "RPBE against r²SCAN+rVV10": {"on_each_member's_sign": {"agree": 3, "disagree": 0}, "on_each_pair's_order": {"agree": 3, "disagree": 0}, "mean_difference": -0.0737, "mean_absolute_difference_as_percent_of_the_mean_size": 16.9, "mean_absolute_difference_in_changes_between_members_as_percent_of_their_mean_size": 2.6}}}, {"quantity": "adsorption energy, in eV", "methods_and_checks": ["Plane-wave PAW in the DFT code. Sites and paths were searched on a learned potential that was corrected to each member's first method, and were converged in every semilocal one, while any hybrid's values are single points. An adsorption energy is from the clean slab and the free atom, and is negative where the atom binds. Against 26 measured adsorption energies of metal atoms, nearly all on metals, r²SCAN+rVV10's median error is 26% (0.53 eV; always guessing the measured median gives 15%), and it binds too strongly in 21. That misses our mark of 10%."], "members": [{"member": "none", "r²SCAN+rVV10": -5.093, "PBEsol": -5.079, "RPBE": -4.019}, {"member": "1 Pd layer", "r²SCAN+rVV10": -3.411, "PBEsol": -3.394, "RPBE": -2.355}, {"member": "2 Pd layers", "note": "Its own record lists a doubt.", "r²SCAN+rVV10": -3.484, "PBEsol": -3.521, "RPBE": -2.393}], "agreement": {"margin": 0.02, "all methods": {"on_each_member's_sign": {"agree": 3, "disagree": 0}, "on_each_pair's_order": {"agree": 3, "disagree": 0}}, "PBEsol against r²SCAN+rVV10": {"on_each_member's_sign": {"agree": 3, "disagree": 0}, "on_each_pair's_order": {"agree": 3, "disagree": 0}, "mean_difference": -0.002, "mean_absolute_difference_as_percent_of_the_mean_size": 0.6, "mean_absolute_difference_in_changes_between_members_as_percent_of_their_mean_size": 3.2}, "RPBE against r²SCAN+rVV10": {"on_each_member's_sign": {"agree": 3, "disagree": 0}, "on_each_pair's_order": {"agree": 3, "disagree": 0}, "mean_difference": 1.07, "mean_absolute_difference_as_percent_of_the_mean_size": 26.9, "mean_absolute_difference_in_changes_between_members_as_percent_of_their_mean_size": 2.1}}}]}